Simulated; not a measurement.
{"material": "amorphous Ge₂₃Sb₁₁Se₄₂S₂₄", "nominal_atomic_percent": {"Ge": 23.0, "S": 24.0, "Sb": 11.0, "Se": 42.0}, "how_its_cells_were_made": "A learned potential (a NEP) cooled 6 melts of about 99 atoms (starting temperature 1200 K) at 0.7 K/ps, under 0.3 GPa, and another, PET-MAD, annealed them. VASP, in r²SCAN+rVV10 without spin, then relaxed each glass's atoms and volume at 0 K. The melts were cooled under a load, which was chosen to bring six trial glasses near their measured densities. So fast a quench leaves more disorder than a real glass has, and the composition may really crystallise or unmix.", "cell": "Number 3 of 6. One cell's values scatter about the glass's.", "atoms_in_the_cell": {"Ge": 23, "S": 24, "Sb": 10, "Se": 42}, "structure": {"method": "A learned potential's quench, last relaxed in r²SCAN+rVV10 by our DFT code.", "cubic_cell_side_angstrom": 14.318, "positions_angstrom": {"Ge": [[5.54, 6.47, 5.27], [4.35, 12.53, 2.34], [0.52, 2.03, 8.4], [7.33, 11.69, 11.37], [5.45, 0.92, 1.72], [6.21, 3.9, 7.52], [10.78, 5.36, 9.91], [2.84, 3.96, 6.73], [4.05, 2.91, 13.2], [2.53, 0.65, 11.11], [8.68, 1.5, 3.56], [8.71, 10.36, 8.33], [3.49, 7.63, 2.79], [0.23, 10.41, 7.54], [10.59, 12.97, 13.3], [12.63, 10.46, 0.07], [1.73, 13.0, 8.31], [11.86, 2.99, 2.06], [11.18, 11.41, 6.97], [6.07, 9.8, 3.62], [11.16, 6.54, 1.17], [3.19, 6.87, 13.35], [4.03, 10.15, 11.55]], "S": [[1.95, 10.82, 11.73], [11.63, 9.83, 2.02], [5.8, 1.79, 13.98], [10.81, 10.7, 9.07], [4.71, 9.49, 9.56], [10.68, 7.63, 13.61], [9.14, 6.44, 2.11], [4.6, 2.58, 6.71], [9.15, 10.86, 6.16], [4.35, 5.69, 3.6], [8.84, 13.61, 3.89], [6.26, 13.18, 1.36], [3.16, 11.2, 1.05], [12.22, 7.01, 10.23], [9.43, 2.2, 5.55], [14.08, 8.82, 13.99], [3.37, 13.39, 9.77], [8.0, 8.28, 8.42], [8.84, 2.53, 12.41], [4.87, 11.57, 4.29], [4.02, 2.33, 11.01], [5.33, 8.56, 1.95], [10.43, 12.81, 1.14], [13.88, 12.29, 0.55]], "Sb": [[7.31, 3.78, 11.05], [12.7, 13.24, 2.52], [0.27, 9.0, 11.58], [10.4, 1.48, 10.82], [6.58, 8.06, 10.45], [1.17, 10.63, 2.43], [13.77, 2.25, 5.05], [13.29, 6.47, 8.03], [8.99, 14.17, 6.27], [8.32, 7.52, 0.04]], "Se": [[1.66, 6.77, 11.59], [10.38, 5.29, 7.53], [12.24, 4.58, 0.35], [6.43, 2.23, 3.44], [1.6, 0.57, 6.86], [1.93, 2.32, 14.04], [1.79, 3.99, 8.83], [5.24, 12.02, 12.4], [7.85, 2.7, 8.71], [4.79, 8.62, 13.2], [1.49, 4.0, 4.84], [11.54, 13.71, 6.7], [8.8, 5.91, 11.11], [9.62, 2.41, 1.61], [11.84, 0.61, 12.75], [11.47, 10.95, 12.39], [12.83, 2.74, 7.43], [11.25, 7.39, 6.77], [7.33, 5.05, 5.79], [7.25, 12.08, 9.02], [8.44, 13.51, 12.38], [0.85, 12.7, 3.86], [4.85, 5.15, 13.3], [2.28, 8.85, 4.33], [13.97, 12.14, 9.11], [8.33, 10.12, 2.98], [3.31, 0.33, 2.59], [6.2, 8.66, 5.7], [8.04, 10.07, 0.67], [5.1, 5.55, 8.9], [3.79, 6.26, 7.07], [13.56, 1.34, 1.77], [12.03, 3.54, 10.74], [2.02, 6.84, 1.1], [2.38, 11.21, 6.92], [12.85, 10.1, 5.88], [2.3, 0.07, 13.42], [12.17, 4.08, 4.14], [12.6, 7.91, 2.54], [0.86, 8.29, 8.32], [0.25, 1.08, 10.54], [8.32, 9.59, 11.74]]}}, "density": {"method": "The volume that VASP's r²SCAN+rVV10 gave after the learned potential's quench.", "known_error": "It was about 4% under the measured density in 32 chalcogenide glasses and films.", "g_per_cm3": 3.95}, "thermal_conductivity": {"method": "Calculated by the harmonic theory of Allen and Feldman, in r²SCAN+rVV10 without spin, by our plane-wave PAW DFT code. That relaxed the cell's atoms again at its volume, to 0.003 eV/Å, and found its force constants by perturbation theory, at 300 eV and Γ. They were interpolated to 4×4×4 wavevectors, with the long-ranged forces of the Born charges. A mode's diffusivity sums its couplings to the others by the heat flux, and we gave that sum's delta function a Gaussian's standard deviation of 0.47 meV, which is four spacings of the lower half of the modes. The modes have Bose–Einstein statistics, and the structure is frozen at every temperature. Anharmonicity, the long free paths of sound waves, any electrons' heat and a film's interfaces are left out.", "known_error": "It usually reads low, and it failed its check on changes. For about 35 chalcogenide glasses and films at room temperature, it gave a median of about 0.75 of the measured value, and 0.6 to 1.15 for eight in ten. Most bulk selenides read about 0.7, as did Ge₂Sb₂Te₅, the best-measured film, while one laboratory's films and two Te-rich glasses mostly read high. It followed the changes among bulk Ge–Ga–Se glasses, but among like tellurides it did worse than assuming none. Other temperatures are unchecked, and many such glasses soften or crystallise below 600 K.", "at_300_k_w_per_m_k": 0.158, "along_x_y_and_z_at_300_k_w_per_m_k": [0.162, 0.176, 0.136], "by_temperature_w_per_m_k": {"100 K": 0.138, "150 K": 0.149, "200 K": 0.154, "250 K": 0.156, "300 K": 0.158, "400 K": 0.16, "500 K": 0.16, "600 K": 0.161}}, "dielectric_response": {"method": "Perturbation theory in r²SCAN+rVV10 by our DFT code, on one shifted k-point, with the ions' part from the harmonic modes at Γ. One soft mode can dominate that part in a cell.", "known_error": "These weren't checked against measurements, and defect levels in a quenched cell's gap can inflate them. In 99 chalcogenide cells the electronic constant was a median 6% above that of a method in VASP, and the static one 9%.", "electronic_dielectric_constant": 6.2, "static_dielectric_constant": 9.59, "mean_born_charges_e": {"Ge": 2.58, "S": -1.49, "Sb": 2.58, "Se": -1.17}}, "run_times": ["r²SCAN+rVV10 relaxation, perturbation theory with a field and Allen–Feldman sums in our DFT code (99 atoms): 1,015 s on 16 vCPUs (AMD EPYC)."]}